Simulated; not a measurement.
{"formula": "BeCl2", "space_group": "Ibam", "property": "relaxed structure and ground state", "method": {"name": "r²SCAN-L", "program": "VASP 6.6.1", "in_general": "The crystal is relaxed with density functional theory in VASP, a plane-wave PAW code, using r²SCAN-L, a meta-GGA functional that takes the density's Laplacian in place of the orbitals' kinetic energy, with spin. DFT starts from a learned potential's guess (PET-MAD or PET-OMat) where that lies near the starting structure, and from the starting structure too where the guess goes far. A few collinear magnetic orders are tried wherever a moment survives, and the relaxation keeps the starting symmetry unless such an order lowers it. All this is at 0 K, for perfectly ordered crystals, without zero-point energy, spin–orbit coupling, a Hubbard U or long-range dispersion forces. VASP gives the energies, forces and stresses, and our own optimiser moves the atoms and the cell, with the stress corrected for the finite cutoff. With moments it converges badly in VASP at these settings. In our tests on 16 small magnets a tenth of its runs failed, and only four crystals had a result after four or more hours on 16 CPUs. Four elements that it doesn't take here converged in it to energies that seem too low by over 0.1 eV per atom, and a compound could do the same.", "caveats": ["In our tests this functional took one or more elements, which it isn't run on, to energies that seem too low by over 0.1 eV per atom. A compound could do the same."]}, "values": {"volume_Å3_per_atom": 22.9, "density_g_per_cm3": 1.93, "formation_energy_eV_per_atom": -1.569, "band_gap_eV": 6.95, "least_direct_gap_eV": 7.25, "magnetic_order": "none"}, "structure": {"cell": {"a": 5.314, "b": 9.892, "c": 5.227}, "sites": [["Be", "4a", 0, 0, 0.25], ["Cl", "8j", 0.206, 0.1109, 0]], "relaxed_in": "r²SCAN-L", "starting_structure": "a measured one from the Crystallography Open Database", "before_relaxation": {"space_group": "Ibam", "cell": {"a": 5.285, "b": 9.807, "c": 5.227}, "sites": [["Be", "4a", 0, 0, 0.25], ["Cl", "8j", 0.207, 0.1117, 0]]}}, "measured": ["Measured at an unlisted temperature: a = 5.285 Å, b = 9.807 Å and c = 5.227 Å (Zhurnal Neorganicheskoi Khimii 45, 1619, 2000; COD 1526848). The relaxed volume is 1.4% larger. In the measured cell, the relaxed fractional coordinates put every atom within 0.01 Å of its measured place."], "notes_on_the_results": {"notes": ["Relaxed BeCl₂: space group Ibam, 6 atoms in the primitive cell, 22.90 Å³ per atom, 1.93 g/cm³", "Neighbours: Be has 4 Cl at 2.03 Å [BeCl₄ tetrahedron, angles 100 to 115°]. Cl has 2 Be at 2.03 Å (80° apart). The shortest Be–Be distance is 2.61 Å.", "The strongest bonds, judged by their lengths, form chains, and the shortest contact between those is Cl–Cl at 3.82 Å.", "Formation energy: −1.569 eV per atom, from hcp Be (space group P6_3/mmc) and Cl₂ molecules.", "Magnetism: no moments survive from a start with parallel spins.", "Band gap (r²SCAN-L): 6.95 eV, indirect, from a point near k = (0.53, 0, 0) to Γ. The least direct gap is 7.25 eV, at Γ. Here k is in the reciprocal axes of the conventional cell."]}, "run_times": {"this_calculation": ["VASP, r²SCAN-L single point (6 atoms, 32 k-points, spin-polarised, light settings): 53 s on 4 vCPUs (AMD EPYC).", "The learned potential PET-OMat, finite-difference Hessian to precondition DFT's relaxation, 2 runs (6 atoms): 9 to 11 s each on 4 vCPUs.", "VASP, r²SCAN-L relaxation (6 atoms, 32 k-points, 4 steps): 2.1 min on 4 vCPUs (AMD EPYC).", "VASP, r²SCAN-L relaxation (6 atoms, 144 k-points, 3 steps): 91 s on 16 vCPUs (AMD EPYC).", "VASP, r²SCAN-L single point with band energies (6 atoms, 72 k-points, bands at 107 k-points): 2.2 min on 4 vCPUs (AMD EPYC).", "Together these used 47 vCPU-minutes."]}}